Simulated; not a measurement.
{"formula": "Ag3ZnGa2", "space_group": "Pmmn", "property": "electric field gradients and quadrupole couplings", "method": {"name": "r²SCAN", "program": "dft", "known_error": "In our tests on 74 crystals, 83 quadrupole couplings of various elements lay typically 10% from the measured ones, and within 25% four times in five, though small ones can be far off."}, "notes": ["The gradients are for atoms at rest. Vzz is the tensor's principal value of largest size. A coupling is the size of eQVzz/h, for the isotope's tabulated quadrupole moment Q (Stone, IAEA, INDC(NDS)-0833, 2021). A site's number counts its element's sites in the structure's order."], "caution": "Some of these results are doubtful; see the notes after them.", "values": {"sites": {"Ag1": {"Vzz_1e21_V_per_m2": null}, "Ag2": {"Vzz_1e21_V_per_m2": null}, "Zn": {"Vzz_1e21_V_per_m2": -3.09, "asymmetry": 0.14, "isotope": "67Zn", "quadrupole_coupling_size_MHz": 9.12, "highest_NQR_line_MHz": 2.72}, "Ga": {"Vzz_1e21_V_per_m2": -4.24, "asymmetry": 0.34, "Vzz_axis": "along c", "isotope": "69Ga", "quadrupole_coupling_size_MHz": 17.5, "highest_NQR_line_MHz": 8.93}}}, "structure": {"origin_choice": 2, "cell": {"a": 4.773, "b": 8.717, "c": 4.763}, "sites": [["Ag", "2a", 0.25, 0.25, 0.1027], ["Ag", "4e", 0.25, 0.5855, 0.0958], ["Zn", "2b", 0.25, 0.75, 0.5943], ["Ga", "4e", 0.25, 0.0825, 0.5933]], "relaxed_in": "r²SCAN", "starting_structure": "a calculated one from the Alexandria database"}, "ground_state": {"method": "r²SCAN", "program": "dft", "energy_above_hull_meV_per_atom": 39, "magnetic_order": "none"}, "notes_on_the_results": {"notes": ["In 10²¹ V/m², Vzz comes out as +0.7 (asymmetry 0.66) at Ag1 and −1.14 (asymmetry 0.47) at Ag2. That isn't given as a value, since it changes much with the k-points.", "At Ga, a coarser mesh of k-points changes the gradient by 6%.", "By Löwdin's projections, Ga's p orbital along the axis of Vzz holds 0.96 electrons, and the two across it 0.81 each on average. These counts move charge from anions to cations, so they compare only between sites with like neighbours, and to about 0.03 electron. In our tests an imbalance of under 0.2 electron followed the gradient poorly.", "At Zn, a coarser mesh of k-points may change the gradient by up to a quarter, or by 0.04 × 10²¹ V/m² where it is small."]}, "run_times": {"this_property": ["r²SCAN single point with electric field gradients (12 atoms, 924 k-points): 14 s on 16 vCPUs (AMD EPYC).", "r²SCAN single point with electric field gradients (12 atoms, 448 k-points): 30 s on 4 vCPUs (AMD EPYC).", "r²SCAN single point (12 atoms, 448 k-points): 52 s on 4 vCPUs (AMD EPYC).", "Together these used 9.2 vCPU-minutes."]}}